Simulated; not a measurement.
{"formula": "BiSbTeSe2", "space_group": "R3m", "property": "the electronic and static permittivities, Born charges and optical vibrations at Γ", "method": {"name": "the dielectric response, starting from the crystal as relaxed in B3LYP", "program": "our DFT code", "run_in": "B3LYP", "by_quantity": ["birefringence: B3LYP, of the electrons alone, at long wavelengths; in size", "refractive index: B3LYP, of the electrons alone, at long wavelengths"], "in_general": "Perturbation theory gives the electronic permittivity and, except in most magnets, the Born charges. Where it can't take the ground state's functional, another stands in. Harmonic vibrations give the ions' part. Against measurements, r²SCAN's electronic permittivity was typically 5% off (HSE06's 2%), at worst 31% high or 66% low, and the top frequency 3%. Across 120 crystals, r²SCAN's static permittivity was typically 4% off below 20, and 21% above. Our DFT code gives the electrons' response and force constants. A repeat uses VASP. Our own scripts take slopes where runs give only forces or Berry phases, impose symmetry and sum rules, find the modes, and apply Gonze and Lee's formulas.", "caveats": ["Our DFT code calculated the response to a field and the vibrations at Γ by perturbation theory in B3LYP, for the relaxed crystal. The force constants come from a coarser k-mesh than usual, and are corrected by the change that r²SCAN shows between the two. The field's k-mesh was a little too coarse. So the response is corrected by two thirds of the change that r²SCAN shows from that mesh to a converged one, since HSE06's electronic permittivity changed by about that share in our tests.", "Those differ slightly, which adds to the error of any difference between the runs, and can by itself fail a check.", "The real crystal has Bi and Sb mixed on one site, and Te and Se on another. This is an ordered model of it, with one element in each plane."]}, "caution": "Some of these results are doubtful; see the notes after them.", "structure": {"cell": {"a": 4.266, "c": 43.291}, "sites": [["Bi", "3a", 0, 0, 0], ["Sb", "3a", 0, 0, 0.245], ["Te", "3a", 0, 0, 0.8718], ["Se", "3a", 0, 0, 0.3684], ["Se", "3a", 0, 0, 0.6214]], "relaxed_in": "B3LYP", "starting_structure": "a calculated one, made by putting other elements into a structure from the Materials Project or the Crystallography Open Database and relaxing it with the learned potential PET-OMat"}, "values": {"electronic_permittivity": 10.06, "static_permittivity": 163.6, "refractive_index": 3.172, "birefringence": 2.055, "lowest_optical_vibration_at_Γ_in_cm⁻¹": 33, "highest_vibration_at_Γ_without_the_longitudinal_shift_in_cm⁻¹": 180, "highest_vibration_at_Γ_with_the_longitudinal_shift_in_cm⁻¹": 181}, "notes_on_the_results": {"notes": ["Our DFT code calculated the response to a field and the vibrations at Γ by perturbation theory in B3LYP, for the relaxed crystal. The force constants come from a coarser k-mesh than usual, and are corrected by the change that r²SCAN shows between the two. The field's k-mesh was a little too coarse. So the response is corrected by two thirds of the change that r²SCAN shows from that mesh to a converged one, since HSE06's electronic permittivity changed by about that share in our tests. Uncorrected, its mean is 9.76.", "Electronic permittivity ε∞, with the ions held: 13.73 in the plane of a and b and 2.73 along c, with a mean of 10.06. Well below the gap and above the vibrations, the mean gives a refractive index of 3.172, and the birefringence is 2.055, with the lower index for a field along c.", "Born charges in e, as means over directions: Bi +5.06 (principal values +0.77, +7.21 and +7.21), Sb +4.79 (principal values +0.66, +6.86 and +6.86), Te −2.52 (principal values −3.68, −3.68 and −0.20), Se1 −3.15 (principal values −4.56, −4.56 and −0.33), Se2 −4.18 (principal values −5.82, −5.82 and −0.90). For a shift and a field along c they are +0.77, +0.66, −0.20, −0.33 and −0.90.", "Static permittivity, with the ions free and the cell held: 244 in the plane of a and b and 2.88 along c, with a mean of 164. Of the 154 that the ions add to the mean, 111 comes from the vibration at 37 cm⁻¹ (kinetic energy 51% Sb and 49% Se) and 42.2 from that at 33 cm⁻¹ (56% Bi, 26% Te and 12% Se). The polar vibrations' mean frequency, weighted by what each adds and taken over inverse squares, is 36 cm⁻¹.", "Optical vibrations at Γ, without the longitudinal shift, in cm⁻¹: 33* (×2), 37* (×2), 63*, 114* (×2), 127* (×2), 143*, 168*, 180*. Those marked * are infrared-active. The lowest one's kinetic energy is 56% Bi, 26% Te and 12% Se, and the highest one's 56% Sb, 30% Te and 12% Se. With the field that a long polar wave brings, the highest frequency in any direction is 181 cm⁻¹."], "on_the_method": {"caveats": ["Its layers, chains or molecules are all but unbound in this functional, so its volume probably depends on where the relaxation stopped."]}}, "run_times": {"this_calculation": ["Our DFT code, B3LYP DFPT Γ-point phonons with their ground state (5 atoms, 64 k-points): 17 min on 32 vCPUs (AMD EPYC).", "Our DFT code, r²SCAN DFPT Γ-point phonons with their ground state (5 atoms, 64 k-points): 29 s on 4 vCPUs (AMD EPYC).", "Our DFT code, r²SCAN DFPT Γ-point phonons with their ground state (5 atoms, 121 k-points): 22 s on 16 vCPUs (Intel Xeon).", "Our DFT code, B3LYP single point (5 atoms, 49 k-points): 20 s on 16 vCPUs (Intel Xeon).", "Our DFT code, B3LYP DFPT permittivity and Born charges with their ground state (5 atoms, 49 k-points): 6.5 min on 32 vCPUs (Intel Xeon).", "Our DFT code, r²SCAN DFPT permittivity and Born charges with their ground state (5 atoms, 49 k-points): 85 s on 4 vCPUs (AMD EPYC).", "Our DFT code, r²SCAN DFPT permittivity and Born charges with their ground state (5 atoms, 121 k-points, 256-point k-mesh for the density and further k-points of its own for the field's response): 46 s on 16 vCPUs (AMD EPYC).", "Together these used 13 vCPU-hours."]}}